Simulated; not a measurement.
{"property": "hyperfine couplings of a paramagnetic defect, as ESR and ENDOR would see them", "host": "3C-SiC", "formula": "SiC", "defect": "Co on a site of Si", "symbol": "Co_Si", "charge": -1, "spin_S": "2", "method": "Every coupling is calculated by DFT, and not measured, in the plane-wave PAW program VASP 6.6.1 (a patched build), with the tensors as in Szász, Hornos, Marsman and Gali (Phys. Rev. B 88, 075202). Each is under its method's name: the screened hybrid HSE06; DD-PBE0, an unscreened hybrid with a share of 1/ε∞ = 0.153 of exact exchange (with ε∞ from r²SCAN in our DFT code); the meta-GGA r²SCAN; or the GGA PBEsol. With less exact exchange a trapped carrier tends to spread further. The cell has 216 sites, on r²SCAN's lattice from our DFT code, with the Γ point alone, a cutoff of 400 eV and the PAW files C, Co_pv and Si_GW. The starting structure and the spin came from an earlier search over sites, shapes and spins, in r²SCAN and HSE06 in our DFT code. HSE06 relaxed it at that spin, aiming at forces under 0.05 eV/Å. Each method was then made self-consistent at that one structure and spin, from HSE06's orbitals. The contact term includes VASP's perturbative term for the core's polarisation at C and Co, which VASP finds with a GGA's potential in every method. It leaves out the frozen core's polarisation at Si. No zero-field splitting is given, since this method can't give one for spins on heavier atoms or on separate anions. The calculation is scalar-relativistic, with no spin–orbit coupling, and so has no g shift and no orbital term. It has no vibrations either. Nuclear spins, moments and abundances are from EasySpin's table, after Stone (IAEA INDC(NDS)-0658 and 0650).", "lab_check": "For transition-metal guests' own nuclei, the method missed its check against 28 measured couplings: HSE06's median error in a coupling's size was 39%, with 8 within 30%. DD-PBE0's was 39%, r²SCAN's 51% and PBEsol's 48%. Even the 16 d³ and d⁵ ions of V to Fe, which have little orbital moment, were all too small in size in HSE06, by 30 to 57%. The 5 d⁷ and d⁸ ions of Co, Ni and Cu, whose orbital term is left out, were all too large, by 15 to 216%. For nuclei other than transition-metal guests' own, the method passed its check against 73 measured couplings of 45 centres: HSE06's median error in a coupling's size was 7%, with 65 within 30%. DD-PBE0's was 7%, r²SCAN's 10% and PBEsol's 19%. HSE06's median error in 16 measured quadrupole couplings' sizes was 8%, and 58 of 71 centres had the point group of their source's model. Signs weren't checked, and many of the measured values were read from abstracts or from others' tables. Another 8 measured centres have no finished calculation.", "known_error": "In tests in HSE06 on a few centres, the largest coupling of the atom with the most spin changed by up to 7% in a cell twice as large (5 centres, in SiC, AlN, Si₃N₄ and HfO₂), by up to 3% with a higher cutoff and finer grids (9 centres), and by under 1% when relaxed further (10). In the first two of those tests, weaker couplings changed by up to 11% and 6%. All of those were at the Γ point. For five more centres in smaller cells of InGaZnO₄, In₂O₃ and ZnO, three of them at a mean-value point, the higher cutoff and finer grids changed none by over 4%. In narrower gaps the spin reaches further, and the errors are larger: for Se⁺ in Si, in PBEsol, 512 sites on a mesh changed the nearest Si's coupling by about 20%, and a weaker one by over a factor of two. Each PAW file was tested on a few small radicals or free ions, against all-electron X2C in PySCF in the same functional, with the coupling's operator by our own code. Each isotope below has VASP's error in a for the worst test with s-like spin, and for the worst with pure p or d spin, whose a comes from polarisation alone, where there was such a test. Those errors are percentages of the all-electron HSE06 value, and a positive one lies on the side away from zero. With p or d spin, much of r²SCAN's and PBEsol's difference from HSE06 in a is this error in the core's treatment, so b and the atoms' spins compare the functionals more fairly. The field gradients weren't tested in that way. Quadrupole couplings of B, Zn, Ga, Ge and In may be somewhat off. Searching 47 defects again, with three times the random moves, found a state that was over 0.1 eV lower at 5 of their 154 stable charges (3%), all in oxides.", "definitions": "Couplings are for H = S·A·I, with the state's whole spin S, and include the sign of the isotope's magnetic moment. The isotropic part a is the contact term. The axial part b is half of the dipolar principal value of largest size, so an axial tensor has a + 2b along its axis and a − b across it. At g = 2, 28.0 MHz splits a line by 1 mT. Vzz is the electric field gradient's principal value of largest size, and η is |Vxx − Vyy|/|Vzz|. In the methods other than HSE06, b and Vzz are from the principal values whose axes lie nearest to HSE06's. An atom's spin is the net spin, in electrons, of all the space that is nearer to it than to any other atom, so a vacancy's is shared among its neighbours. The parts by angular momentum are those within its PAW sphere, which misses much of a diffuse orbital and can take in some of a neighbour's. Places are in Å from the defect's middle. They and the axes are in the Cartesian frame of the primitive cell below. A small v is a vacancy.", "notes": ["Another state, with Sz = 1, was relaxed too, and in HSE06 lies 0.04 eV above this one. That one has opposed spins, and so is a mixture of spin states, whose own energies usually lie further apart.", "In PBEsol a level is partly filled, or a filled one lies above an empty one, so there the state isn't a gapped ground state at this spin.", "Spin lies in the d shell of Co. Except in high-spin d⁵ and octahedral d³, the missing orbital term can change its couplings by up to a factor of three, or even their sign.", "No mesh was run in this host to show the one k-point's error. In most centres in 4H-SiC a mesh moves some shell's coupling by over a tenth in PBEsol, so some here are probably as rough."], "structure_in_HSE06": {"in_words": "One Co lies on a 4-fold site of Si, with 4 C at 1.99 Å.", "atoms_as_element_x_y_z_spin": ["Co 0.00 0.00 0.00 2.82", "C 1.14 1.14 1.16 0.18", "C -1.14 1.14 -1.16 0.18", "C 1.14 -1.14 -1.16 0.18", "C -1.14 -1.14 1.16 0.18"]}, "spin_on_all_atoms_by_element": {"HSE06": {"C": 0.95, "Co": 2.82, "Si": 0.22}, "DD-PBE0": {"C": 1.04, "Co": 2.69, "Si": 0.26}, "r²SCAN": {"C": 1.11, "Co": 2.63, "Si": 0.26}, "PBEsol": {"C": 1.24, "Co": 2.28, "Si": 0.47}}, "isotopes": {"⁵⁹Co": {"I": "7/2", "γ/2π_MHz/T": 10.077, "Q_barn": 0.42, "natural_abundance_percent": 100.0, "tests_on_radicals": {"with pure d spin": {"all_electron_a_in_HSE06_MHz": -307, "VASP's_error_percent": {"HSE06": 6, "r²SCAN": 34, "PBEsol": 7}}}}, "¹³C": {"I": "1/2", "γ/2π_MHz/T": 10.708, "natural_abundance_percent": 1.07, "tests_on_radicals": {"with s-like spin": {"all_electron_a_in_HSE06_MHz": 288, "VASP's_error_percent": {"HSE06": 1, "r²SCAN": 9, "PBEsol": 5}}, "with pure p spin": {"all_electron_a_in_HSE06_MHz": 83.2, "VASP's_error_percent": {"HSE06": 5, "r²SCAN": 40, "PBEsol": 19}}, "VASP's_error_in_b_in_HSE06_percent": 3}}, "²⁹Si": {"I": "1/2", "γ/2π_MHz/T": -8.465, "natural_abundance_percent": 4.6832, "tests_on_radicals": {"with s-like spin": {"all_electron_a_in_HSE06_MHz": -416, "VASP's_error_percent": {"HSE06": 1, "r²SCAN": -5, "PBEsol": 2}}, "with pure p spin": {"all_electron_a_in_HSE06_MHz": -145, "VASP's_error_percent": {"HSE06": 3, "r²SCAN": -15, "PBEsol": 8}}, "VASP's_error_in_b_in_HSE06_percent": -1}}}, "about_the_shells": "No symmetry was imposed on the runs. The approximate point group has those of the crystal's operations that keep the nearby atoms within 0.07 Å (0.2 Å in a flexible network, if its bonds match), and the main spins and their couplings within 15%, in HSE06 or on a mesh if one was run. Spins and tensors are averaged over it, since the supercell and its k-point often have less symmetry than the defect. Where they split like nuclei by more than that, the group found is too low. A shell is the nuclei of one element that lie about as far from the defect's middle and whose principal values match within about 5% of the largest, by symmetry or by chance. Its values are their mean, and its place, neighbours and axis are those of one of them. Only the defect's own atoms, those with the most spin and the most strongly coupled are given, and none that lies nearly as close to the defect's image in the next cell. The values are for one frozen structure, whose spin can be gathered on fewer atoms than ESR finds. A real centre that hops or tunnels between like distortions shows their average, and one on another of the host's sites may differ.", "approximate_point_group": "D2d", "shells": [{"nucleus": "⁵⁹Co", "count": 1, "role": "the defect's own and the one with the most spin in HSE06", "place_Å": "0.00 0.00 0.00", "neighbours": "4 C at 1.99 Å", "spin_on_each_atom": {"HSE06": 2.822, "DD-PBE0": 2.694, "r²SCAN": 2.628, "PBEsol": 2.282}, "spin_in_its_sphere_in_HSE06": {"s": 0.009, "p": 0.166, "d": 2.569}, "isotropic_a_MHz": {"DD-PBE0": -81.3, "r²SCAN": -62.8}, "core's_part_of_a_in_HSE06_MHz": -165, "axial_b_MHz": {"HSE06": 40.9, "DD-PBE0": 40.7, "r²SCAN": 36.6}, "principal_values_in_HSE06_MHz": [-133, -133, -10.0], "axis_of_b_in_HSE06": "0.00 0.00 1.00", "quadrupole_coupling_eQVzz/h_MHz": {"HSE06": 185, "DD-PBE0": 182, "r²SCAN": 163, "PBEsol": 32.9}, "η_in_HSE06": 0.0}, {"nucleus": "¹³C", "count": 4, "place_Å": "1.14 1.14 1.16", "from_the_nearest_atom_with_the_most_spin_Å": 1.99, "neighbours": "3 Si at 1.85 Å and 1 Co at 1.99 Å", "spin_on_each_atom": {"HSE06": 0.179, "DD-PBE0": 0.191, "r²SCAN": 0.199, "PBEsol": 0.206}, "spin_in_its_sphere_in_HSE06": {"s": 0.007, "p": 0.085}, "isotropic_a_MHz": {"DD-PBE0": 7.71, "r²SCAN": 10.3}, "core's_part_of_a_in_HSE06_MHz": -4.49, "axial_b_MHz": {"HSE06": 4.02, "DD-PBE0": 4.11, "r²SCAN": 4.27, "PBEsol": 3.8}, "principal_values_in_HSE06_MHz": [16.9, 5.13, 4.58], "axis_of_b_in_HSE06": "0.60 0.60 0.52"}, {"nucleus": "²⁹Si", "count": 4, "place_Å": "-2.17 -2.17 0.01", "from_the_nearest_atom_with_the_most_spin_Å": 3.07, "neighbours": "4 C at 1.85 to 1.90 Å", "spin_on_each_atom": {"HSE06": 0.021, "DD-PBE0": 0.024, "r²SCAN": 0.024, "PBEsol": 0.028}, "spin_in_its_sphere_in_HSE06": {"s": 0.002, "p": 0.004, "d": 0.007}, "isotropic_a_MHz": {"DD-PBE0": -5.2, "r²SCAN": -5.34}, "axial_b_MHz": {"HSE06": -0.71, "DD-PBE0": -0.75, "r²SCAN": -0.77, "PBEsol": -0.62}, "principal_values_in_HSE06_MHz": [-6.05, -4.06, -3.79], "axis_of_b_in_HSE06": "0.62 0.62 0.49"}, {"nucleus": "¹³C", "count": 4, "place_Å": "3.27 -3.28 -1.09", "from_the_nearest_atom_with_the_most_spin_Å": 4.76, "neighbours": "4 Si at 1.88 to 1.90 Å", "spin_on_each_atom": {"HSE06": 0.018, "DD-PBE0": 0.02, "r²SCAN": 0.022, "PBEsol": 0.022}, "spin_in_its_sphere_in_HSE06": {"s": 0.002, "p": 0.01}, "isotropic_a_MHz": {"DD-PBE0": 3.12, "r²SCAN": 3.81}, "core's_part_of_a_in_HSE06_MHz": -0.46, "axial_b_MHz": {"HSE06": 0.6, "DD-PBE0": 0.64, "r²SCAN": 0.7, "PBEsol": 0.65}, "principal_values_in_HSE06_MHz": [4.1, 2.31, 2.29], "axis_of_b_in_HSE06": "0.68 -0.68 -0.28"}, {"nucleus": "¹³C", "count": 8, "place_Å": "3.28 -1.09 -3.28", "from_the_nearest_atom_with_the_most_spin_Å": 4.77, "neighbours": "4 Si at 1.87 to 1.89 Å", "spin_on_each_atom": {"HSE06": 0.014, "DD-PBE0": 0.016, "r²SCAN": 0.017, "PBEsol": 0.021}, "spin_in_its_sphere_in_HSE06": {"s": 0.002, "p": 0.008}, "isotropic_a_MHz": {"DD-PBE0": 2.64, "r²SCAN": 3.13}, "core's_part_of_a_in_HSE06_MHz": -0.34, "axial_b_MHz": {"HSE06": 0.49, "DD-PBE0": 0.53, "r²SCAN": 0.57, "PBEsol": 0.62}, "principal_values_in_HSE06_MHz": [3.37, 1.9, 1.88], "axis_of_b_in_HSE06": "0.68 -0.29 -0.67"}, {"nucleus": "²⁹Si", "count": 8, "place_Å": "2.18 -0.01 -2.18", "from_the_nearest_atom_with_the_most_spin_Å": 3.08, "neighbours": "4 C at 1.85 to 1.89 Å", "spin_on_each_atom": {"HSE06": 0.015, "DD-PBE0": 0.017, "r²SCAN": 0.016, "PBEsol": 0.026}, "spin_in_its_sphere_in_HSE06": {"s": 0.001, "p": 0.001, "d": 0.006}, "isotropic_a_MHz": {"DD-PBE0": -1.32}, "axial_b_MHz": {"r²SCAN": -0.42, "PBEsol": -0.53}, "principal_values_in_HSE06_MHz": [-1.88, -0.72], "axis_of_b_in_HSE06": "0.70 0.33 -0.64"}, {"nucleus": "²⁹Si", "count": 4, "place_Å": "-4.36 4.36 0.00", "from_the_nearest_atom_with_the_most_spin_Å": 6.16, "neighbours": "4 C at 1.88 to 1.89 Å", "spin_on_each_atom": {"HSE06": 0.002, "DD-PBE0": 0.002, "r²SCAN": 0.003, "PBEsol": 0.004}, "spin_in_its_sphere_in_HSE06": {"p": 0.001}, "isotropic_a_MHz": {"DD-PBE0": -0.47, "r²SCAN": -0.59}, "axial_b_MHz": {"HSE06": -0.14, "DD-PBE0": -0.16, "r²SCAN": -0.17, "PBEsol": -0.21}, "principal_values_in_HSE06_MHz": [-0.71, -0.3, -0.27], "axis_of_b_in_HSE06": "-0.64 0.64 0.41"}, {"nucleus": "¹³C", "count": 8, "place_Å": "-1.09 -3.27 -1.09", "from_the_nearest_atom_with_the_most_spin_Å": 3.61, "neighbours": "4 Si at 1.88 to 1.89 Å", "spin_on_each_atom": {"HSE06": 0.002, "DD-PBE0": 0.003, "r²SCAN": 0.003, "PBEsol": 0.005}, "spin_in_its_sphere_in_HSE06": {"p": 0.001}, "isotropic_a_MHz": {"DD-PBE0": -0.31, "r²SCAN": -0.23, "PBEsol": 0.04}, "core's_part_of_a_in_HSE06_MHz": -0.08, "axial_b_MHz": {"HSE06": 0.29, "DD-PBE0": 0.27, "r²SCAN": 0.27, "PBEsol": 0.27}, "principal_values_in_HSE06_MHz": [-0.7, -0.57, 0.23], "axis_of_b_in_HSE06": "0.28 0.92 0.26"}], "agreement_between_methods": {"about": "Each is against HSE06. The overlap is 1 − Σ|s − s′|/Σ(|s| + |s′|) over all atoms, and is 1 where their spins are the same. The counts and the mean are over the shells above that have a principal value of 5 MHz or more in HSE06, and the mean is of the changes' sizes, in the principal value whose axis lies nearest to that of HSE06's largest.", "DD-PBE0": {"overlap_of_the_atoms'_spins": 0.97, "shells_with_the_same_sign_of_a": "3 of 3", "same_strongest_shell": true, "mean_change_in_the_largest_principal_value_percent": 8}, "r²SCAN": {"overlap_of_the_atoms'_spins": 0.95, "shells_with_the_same_sign_of_a": "3 of 3", "same_strongest_shell": true, "mean_change_in_the_largest_principal_value_percent": 17}, "PBEsol": {"overlap_of_the_atoms'_spins": 0.87, "shells_with_the_same_sign_of_a": "3 of 3", "same_strongest_shell": true, "mean_change_in_the_largest_principal_value_percent": 34}}, "host_crystal": {"space_group": "F-43m", "primitive_cell_Å": ["2.1783 -2.1783 0.0000", "-2.1783 0.0000 -2.1783", "2.1783 2.1783 0.0000"], "supercell_matrix": [[-3, 0, 3], [-3, 0, -3], [-3, -6, -3]], "nearest_image_Å": 13.1}, "run_times": ["a rough start in PBEsol or PBEsol+U, an HSE06 relaxation, and the couplings in HSE06 and then in the three other methods, in VASP (216 atoms): 12,080 s on 16 vCPUs (AMD EPYC).", "a rough start in PBEsol or PBEsol+U and an HSE06 relaxation of the other state, in VASP (216 atoms): 4,216 s on 16 vCPUs (AMD EPYC)."]}